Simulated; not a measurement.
{"formula": "Sc2NiGa", "space_group": "Fm-3m", "property": "Bader charges", "method": {"name": "r²SCAN, with Bader's analysis of the density", "program": "our DFT code", "known_error": "In our tests on over 100 crystals, our DFT code's and VASP's mean charges of an element differed by 0.01 e in the median, and by about 0.3 e at most, in perchlorates, where our DFT code's match a calculation with all the electrons."}, "notes": ["A Bader charge is not an oxidation state: in a salt it's usually smaller, and in an alloy it also counts how the atoms share the space.", "Our own script averages the atoms' charges, and gives any maximum of the density on a bond between two like atoms of a non-metal or metalloid to those atoms.", "Electrons between the atoms, as in an electride, count as an atom's unless the density has a maximum there.", "The remaining notes are on the crystal's structure and ground state.", "r²SCAN can give a metal moments that are too large, or that the real one lacks, and can choose the wrong order."], "caution": "The crystal's structure or ground state is in some doubt; see the notes after the results.", "structure": {"cell": {"a": 6.508}, "sites": [["Sc", "8c", 0.25, 0.25, 0.25], ["Ni", "4a", 0, 0, 0], ["Ga", "4b", 0.5, 0.5, 0.5]], "relaxed_in": "r²SCAN", "starting_structure": "a calculated one from the Materials Project"}, "values": {"mean_charges_e": {"Sc": 1.47, "Ni": -1.43, "Ga": -1.52}, "mean_basin_volumes_Å3": {"Sc": 11.4, "Ni": 21.8, "Ga": 24.3}}, "ground_state": {"method": "r²SCAN", "program": "our DFT code", "energy_above_hull_meV_per_atom": 52, "magnetic_order": "antiferromagnetic"}, "notes_on_the_results": {"notes": ["The remaining notes are on the crystal's structure and ground state.", "Another structure of this formula, one from Alexandria in space group P4/mmm, lies 19 meV per atom below the crystal."]}, "run_times": {"this_property": ["Our DFT code, r²SCAN single point with Bader charges (8 atoms, 1,728 k-points, spin-polarised): 37 s on 16 vCPUs (AMD EPYC)."]}}